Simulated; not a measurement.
{"formula": "Co2SbBr8", "space_group": "C2/m", "property": "relaxed structure and formation energy", "method": {"name": "r²SCAN+U+rVV10 (U = 2.3 eV on Co)", "program": "dft", "known_error": "On oxides and halides with a U in our tests, it missed measured formation enthalpies by 0.03 eV per atom and volumes by 2% on average. Its competing phases and elements may have used any of our builds. Put on one zero, their energies agreed within 0.13 meV per atom in nine of ten, but about one magnetic run in fifty ended in another state."}, "notes": ["A learned potential took the relaxation's first steps, and DFT finished it. No distortion of lower symmetry was looked for, except any that an order of spins or orbitals brings, so the crystal may be unstable against one.", "The values with spin–orbit coupling rest on a further run, with no atom moved and the spins started along c. All the others leave it out.", "The hull is built from a list of measured and predicted phases of these elements, in the same method. Most of those were relaxed by a learned potential and then loosely by DFT, which in a few left the potential's cell as it was.", "The energies of the metals with a U, and of O₂, F₂ and Cl₂, each have a shift that is fitted to measured formation enthalpies.", "A label such as Br1 counts that element's sites, in the structure's order.", "Our list of phases has no other structure of this formula, so none was compared.", "Its gap is called direct or indirect in the zone of the magnetic cell, which is twice as large as the crystal's primitive cell and folds its bands.", "In our tests on five chlorides and bromides, the gap in r²SCAN with a U was up to 1.5 eV too narrow.", "r²SCAN+U+rVV10 can choose the wrong magnetic order, or give one to a crystal that really has none."], "caution": "Some of these results are doubtful; see the notes after them.", "values": {"formation_energy_eV_per_atom": -0.516, "energy_above_hull_meV_per_atom": 95, "band_gap_eV": 0.18, "gap_is_direct": false, "least_direct_gap_eV": 0.29, "density_g_per_cm3": 4.33, "volume_Å3_per_atom": 30.61, "magnetic_order": "antiferromagnetic", "kind_of_order_is_decided_in_this_method": true, "net_moment_μB_per_formula_unit": 0.0, "formation_energy_with_spin_orbit_eV_per_atom": -0.512, "band_gap_with_spin_orbit_eV": 0.18, "dimensions_of_bonding": 1, "is_polar": false, "nearest_neighbours_Å": {"Co–Br": 2.32, "Sb–Br": 2.72}, "neighbours": {"Co": "4 Br (1 at 2.32, 1 at 2.42 and 2 at 2.46 Å) [CoBr₄ tetrahedron, angles 98 to 115°]", "Sb": "6 Br (4 at 2.72 and 2 at 2.75 Å) [SbBr₆ octahedron, angles 86 to 94°]", "Br1": "1 Co at 2.42 Å and 1 Sb at 2.75 Å (Co–Br–Sb 118°)", "Br2": "1 Co at 2.32 Å", "Br3": "1 Co at 2.46 Å and 1 Sb at 2.72 Å (Co–Br–Sb 87°)"}, "shortest_distances_of_other_pairs_Å": {"Co–Sb": 3.57}, "lowest_mixture_of_other_formulas": [{"formula": "CoBr2", "space_group": "P-3m1", "share_of_atoms": 0.545, "formation_energy_eV_per_atom": -0.679, "structure_is_from": "the Materials Project"}, {"formula": "SbBr3", "space_group": "Pnma", "share_of_atoms": 0.364, "formation_energy_eV_per_atom": -0.663, "structure_is_from": "the Materials Project"}, {"formula": "Br2", "share_of_atoms": 0.091}], "energy_above_that_mixture_meV_per_atom": 95}, "structure": {"cell": {"a": 13.662, "b": 7.642, "c": 6.451, "beta": 90.64}, "sites": [["Co", "4i", 0.1719, 0, 0.5883], ["Sb", "2a", 0, 0, 0], ["Br", "4i", 0.1753, 0, 0.2126], ["Br", "4i", 0.3368, 0, 0.6804], ["Br", "8j", 0.0787, 0.242, 0.7408]], "relaxed_in": "r²SCAN+U+rVV10 (U = 2.3 eV on Co)", "before_relaxation": {"source": "a calculated one from the Alexandria database", "space_group": "C2/m", "cell": {"a": 13.133, "b": 9.827, "c": 6.621, "beta": 97.29}, "sites": [["Co", "4i", 0.1912, 0, 0.6384], ["Sb", "2a", 0, 0, 0], ["Br", "4i", 0.1853, 0, 0.2772], ["Br", "4i", 0.3601, 0, 0.7677], ["Br", "8j", 0.0969, 0.1863, 0.7614]]}}, "notes_on_the_results": {"notes": ["The crystal's relaxation moved far from the starting structure.", "Through its 4 Br, Co shares an edge with 1 Sb, and a corner with 1 Sb. Through its 6 Br, Sb shares edges with 2 Co, and corners with 2 Co.", "The strongest bonds, judged by their lengths, form chains, and the shortest contact between those is Br–Br at 3.56 Å.", "The formation energy is relative to Co's fitted energy, rhombohedral Sb and solid Br₂.", "Occupations of the d shells' natural orbitals, out of 1 for each spin, with U = 2.3 eV on Co: Co, majority 1.00 × 4, 0.99 and minority 1.00, 0.97, 0.16, 0.12, 0.10.", "The electrons with a U may settle in several states, and this is the lowest that a search found in this cell.", "Spin–orbit coupling changes the gap by at most a third, and on average narrows the direct gaps by under a third of the least one, so the bands are taken not to be inverted by it."]}, "run_times": {"relaxation_and_ground_state": ["The learned potential PET-OMat, first guess at the structure, which DFT may not use (11 atoms): 10 s on 4 vCPUs (AMD EPYC).", "r²SCAN+U+rVV10 single point, 6 runs: from 9 s (11 atoms, 24 k-points, spin-polarised) to 13 s (11 atoms, 30 k-points, spin-polarised) on 4 vCPUs (AMD EPYC), summing to 59 s.", "r²SCAN+U+rVV10 single point, 21 runs (spin-polarised, light settings): from 7 s (11 atoms, 64 k-points) to 81 s (22 atoms, 72 k-points) on 16 vCPUs, summing to 6.8 min.", "r²SCAN+U+rVV10 search for the lowest filling of the orbitals, 2 runs (spin-polarised, light settings): 22 s (22 atoms, 4 k-points) and 1.7 min (11 atoms, 9 k-points) on 4 vCPUs (AMD EPYC).", "r²SCAN+U+rVV10 relaxation, 4 runs (spin-polarised): from 29 s (11 atoms, 105 k-points, 11 steps) to 2.3 min (11 atoms, 120 k-points, 6 steps) on 16 vCPUs, summing to 4.2 min.", "r²SCAN+U+rVV10 single point with band energies, 4 runs (22 atoms, spin-polarised): from 10 s (16 k-points, bands at 11 k-points) to 2.9 min (128 k-points, bands at 59 k-points) on 16 vCPUs, summing to 4.8 min.", "r²SCAN+U+rVV10+SOC single point with band energies, 2 runs (22 atoms, 16 k-points): 20 s (bands at 11 k-points) and 22 s (with a search for the band edges over many further k-points) on 16 vCPUs (AMD EPYC).", "Together these used 4.7 vCPU-hours."]}}